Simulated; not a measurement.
{"formula": "Mg2CdZn2S5", "space_group": "I-4m2", "property": "quasiparticle band gap", "method": {"name": "G₀W₀ from r²SCAN, without phonons or spin–orbit coupling, but for the values that name the coupling", "program": "dft", "known_error": "In our tests on 44 semiconductors without heavy atoms, none an oxide, G₀W₀ from r²SCAN missed the measured band gap by 0.15 eV on average, and was more often too wide."}, "notes": ["For the gap with spin–orbit coupling, each band edge is moved as the coupling moves it in r²SCAN.", "Excitons absorb light below this gap: by some tens of meV in a covalent semiconductor, by up to several tenths of an eV in an oxide, and by 1 to 4 eV where molecular ions or separate groups, such as NO₂⁻ or VO₄³⁻, hold them.", "The DFT code gives the quasiparticle levels, and our own scripts extrapolate them in plane waves and k-points and interpolate them onto a denser mesh of k-points.", "Coordinates of k are in the reciprocal axes of the conventional cell."], "caution": "Some of these results are doubtful; see the notes after them.", "values": {"band_gap_eV": 3.9, "gap_type": "direct, or nearly so", "valence_top_at": "Γ", "conduction_bottom_at": "Γ", "least_direct_gap_eV": 3.9, "numerical_error_eV": 0.06, "quasiparticle_weight_at_valence_top": 0.78, "quasiparticle_weight_at_conduction_bottom": 0.82, "gap_between_the_same_states_in_r²SCAN_eV": 2.81, "gap_between_the_same_states_with_bare_exchange_eV": 9.7, "band_gap_with_spin_orbit_eV": 3.88, "least_direct_gap_with_spin_orbit_eV": 3.88}, "structure": {"cell": {"a": 3.943, "c": 28.148}, "sites": [["Mg", "4e", 0, 0, 0.3931], ["Cd", "2a", 0, 0, 0], ["Zn", "4e", 0, 0, 0.2041], ["S", "2c", 0, 0.5, 0.25], ["S", "4f", 0, 0.5, 0.0562], ["S", "4f", 0, 0.5, 0.6581]], "relaxed_in": "r²SCAN", "starting_structure": "a calculated one, made by putting other elements into a structure from the Materials Project or the Crystallography Open Database and relaxing it with the learned potential PET-OMat"}, "ground_state": {"method": "r²SCAN", "program": "dft", "energy_above_hull_meV_per_atom": 26, "band_gap_eV": 2.81, "magnetic_order": "none"}, "notes_on_the_results": {"notes": ["Other k-points, in another valley or along a flat band, lie so near an edge in energy that whether the gap is direct is too close to tell. Taken at face value, the valence band is 0.05 eV lower at a point near k = (0.13, 0.13, 1) than at Γ.", "On 49 k-points, with the screening and the empty bands cut off at 100 eV, G₀W₀'s gap is an unconverged 3.78 eV. Extrapolating the mesh, from 25 and 49 points, changes that by 0.00 eV. Extrapolating the basis, by runs with harder PAW files and cutoffs of up to 260 eV on a coarser mesh, and by a remainder that is fitted to higher cutoffs in small cells, changes it by +0.11 eV. The numerical error is about ±0.06 eV, mostly from the basis.", "Spin–orbit coupling changes r²SCAN's gap by under 0.02 eV."]}, "run_times": {"this_property": ["G₀W₀@r²SCAN quasiparticle energies with their ground state, 4 runs (10 atoms): from 15 s (2×2×2 k-mesh, 544 bands, 100 eV screening cutoff) to 49 s (2×2×2 k-mesh, 1,108 bands, 165 eV screening cutoff) on 4 vCPUs, summing to 2.1 min.", "G₀W₀@r²SCAN quasiparticle energies with their ground state, 2 runs (10 atoms): 42 s (49 k-points, 544 bands, 100 eV screening cutoff) and 74 s (2×2×2 k-mesh, 2,138 bands, 260 eV screening cutoff) on 16 vCPUs (Intel Xeon).", "r²SCAN single point with band energies (10 atoms, 49 k-points, bands at 14 k-points): 18 s on 4 vCPUs (Intel Xeon).", "r²SCAN+SOC single point with band energies (10 atoms, 49 k-points, with a search for the band edges over many further k-points): 22 s on 16 vCPUs (Intel Xeon).", "Together these used 46 vCPU-minutes."]}}